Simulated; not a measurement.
{"formula": "TiPt12Ga3", "space_group": "P4/mmm", "property": "relaxed structure and formation energy", "method": {"name": "r²SCAN", "program": "our DFT code", "known_error": "On alloys and other crystals with few anions or none in our tests, it missed measured formation enthalpies by 0.05 eV per atom and volumes by 1.5% on average. Its competing phases and elements may have used any of our builds. Put on one zero, their energies agreed within 0.13 meV per atom in nine of ten, but about one magnetic run in fifty ended in another state."}, "notes": ["A learned potential took the relaxation's first steps, and DFT finished it. No distortion of lower symmetry was looked for, except any that an order of spins or orbitals brings, so the crystal may be unstable against one.", "The values with spin–orbit coupling rest on a further run, with no atom moved. All the others leave it out. In our tests on six compounds, our DFT code and VASP differed by 0.01 eV per atom on average in the coupling's effect on the formation energy.", "The hull is built from a list of measured and predicted phases of these elements, in the same method. Most of those were relaxed by a learned potential and then loosely by DFT, which in a few left the potential's cell as it was.", "In our tests the cohesive energies of 22 transition metals missed by 0.4 eV per atom on average, and a compound carries its elements' errors in proportion.", "The states at the Fermi level are averaged over about 0.1 eV.", "A label such as Pt1 counts that element's sites, in the structure's order.", "The formation energy is relative to ω-Ti (lower in r²SCAN than its usual form), fcc Pt and α-Ga.", "Our list of phases has no other structure of this formula, so none was compared."], "values": {"formation_energy_eV_per_atom": -0.598, "energy_above_hull_meV_per_atom": 5, "cohesive_energy_eV_per_atom": 5.68, "band_gap_eV": 0.0, "states_at_fermi_level_per_eV_per_atom": 0.6, "unenhanced_sommerfeld_coefficient_mJ_per_K2_per_mol_of_atoms": 1.42, "density_g_per_cm3": 18.02, "volume_Å3_per_atom": 14.96, "magnetic_order": "none", "formation_energy_with_spin_orbit_eV_per_atom": -0.571, "band_gap_with_spin_orbit_eV": 0.0, "states_at_fermi_level_with_spin_orbit_per_eV_per_atom": 0.54, "dimensions_of_bonding": 3, "is_polar": false, "nearest_neighbours_Å": {"Pt–Ga": 2.72, "Pt–Pt": 2.74, "Ti–Pt": 2.74}, "neighbours": {"Ti": "12 Pt (8 at 2.74 and 4 at 2.77 Å) [cuboctahedron]", "Pt1": "8 Pt at 2.74 Å and 4 Ti at 2.77 Å [cuboctahedron]", "Pt2 and Pt3": "8 Pt at 2.76 to 2.78 Å and 4 Ga at 2.77 Å [cuboctahedron]", "Pt4": "2 Ti at 2.74 Å, 8 Pt (2 at 2.74, 4 at 2.77 and 2 at 2.78 Å) and 2 Ga at 2.84 Å [cuboctahedron]", "Pt5": "4 Ga (2 at 2.72 and 2 at 2.76 Å) and 8 Pt (2 at 2.76, 4 at 2.77 and 2 at 2.78 Å) [cuboctahedron]", "Ga1 and Ga2": "12 Pt at 2.72 to 2.84 Å [cuboctahedron]"}, "shortest_distances_of_other_pairs_Å": {"Ga–Ga": 3.84, "Ti–Ti": 3.91, "Ti–Ga": 3.98}, "lowest_mixture_of_other_formulas": [{"formula": "Pt3Ga", "space_group": "P4/mbm", "share_of_atoms": 0.5, "formation_energy_eV_per_atom": -0.48, "structure_is_from": "the Materials Project"}, {"formula": "TiPt6Ga", "space_group": "P4/mmm", "share_of_atoms": 0.5, "formation_energy_eV_per_atom": -0.726, "structure_is_by_analogy": true}], "energy_above_that_mixture_meV_per_atom": 5}, "structure": {"cell": {"a": 3.914, "c": 15.628}, "sites": [["Ti", "1a", 0, 0, 0], ["Pt", "1c", 0.5, 0.5, 0], ["Pt", "1d", 0.5, 0.5, 0.5], ["Pt", "2h", 0.5, 0.5, 0.2489], ["Pt", "4i", 0, 0.5, 0.1228], ["Pt", "4i", 0, 0.5, 0.3751], ["Ga", "1b", 0, 0, 0.5], ["Ga", "2g", 0, 0, 0.2544]], "relaxed_in": "r²SCAN", "before_relaxation": {"source": "a calculated one from the Alexandria database", "space_group": "P4/mmm", "cell": {"a": 3.952, "c": 15.732}, "sites": [["Ti", "1a", 0, 0, 0], ["Pt", "1c", 0.5, 0.5, 0], ["Pt", "1d", 0.5, 0.5, 0.5], ["Pt", "2h", 0.5, 0.5, 0.2487], ["Pt", "4i", 0, 0.5, 0.1224], ["Pt", "4i", 0, 0.5, 0.375], ["Ga", "1b", 0, 0, 0.5], ["Ga", "2g", 0, 0, 0.254]]}}, "notes_on_the_results": {"notes": ["The relaxed crystal is itself among the listed phases, one from Alexandria.", "No lower state came from starting with parallel spins."]}, "run_times": {"relaxation_and_ground_state": ["The learned potential PET-MAD, first guess at the structure, which DFT may not use (16 atoms): 10 s on 4 vCPUs (AMD EPYC).", "Our DFT code, r²SCAN single point, 2 runs (16 atoms): 33 s (32 k-points, spin-polarised) and 41 s (243 k-points, light settings) on 4 vCPUs (Intel Xeon).", "Our DFT code, r²SCAN single point, 3 runs (16 atoms): from 7 s (243 k-points, spin-polarised, light settings) to 25 s (864 k-points) on 16 vCPUs, summing to 55 s.", "Our DFT code, r²SCAN relaxation (16 atoms, 196 k-points, 4 steps): 9 s on 16 vCPUs (AMD EPYC).", "Our DFT code, r²SCAN single point with band energies (16 atoms, 196 k-points, bands at 111 k-points): 11 s on 16 vCPUs (AMD EPYC).", "Our DFT code, r²SCAN single point with density of states (16 atoms, 98 k-points, 784-point k-mesh for the density of states): 24 s on 16 vCPUs (Intel Xeon).", "Our DFT code, r²SCAN+SOC single point with density of states (16 atoms, 98 k-points, 784-point k-mesh for the density of states): 58 s on 16 vCPUs (Intel Xeon).", "Together these used 47 vCPU-minutes."]}}